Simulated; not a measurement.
{"title": "A matched pair for the selective deposition of Mo: Mo(CO)₆, with triazole as the inhibitor, on TiN(100) and on SiO₂", "precursor": "Mo(CO)₆ [hexacarbonylmolybdenum]", "inhibitor": "triazole [1,2,4-triazole]", "co-reactant": "H₂ [hydrogen]", "series": ["Selective deposition: each precursor, after triazole [1,2,4-triazole], on two surfaces. The first is bare TiN(100), and the second is amorphous SiO₂ with 4.1 OH per nm²", "Selective deposition: Mo(CO)₆ [hexacarbonylmolybdenum], after each inhibitor, on two surfaces. The first is bare TiN(100), and the second is amorphous SiO₂ with 4.1 OH per nm²"], "method": "Plane-wave PAW DFT, on periodic slabs. Learned potentials quenched any glass and proposed the poses and paths, and r²SCAN+rVV10 refined the lowest, so it gives the structures, bond lengths and charges. The other functionals' energies are single points on those structures, with hybrids only where the slab has a gap. A lower pose or path may exist, and only a few sorts of first reaction were searched. On a layer those were up to three sorts at what is left of the surface, and one attack on the inhibitor.", "known_errors": "Such calculations failed our test of whether they predict a measured selectivity. A kinetic rule, which we fixed beforehand, turned their energies into a call of growth on one surface, on the other, or with no selectivity. It was right for 22 of 50 published cases (44%), where always saying “no selectivity” is right for 25. Of the 25 selective cases it got 6 and had 3 backwards, and it called 9 of the other 25 selective. Where all the functionals agreed it was right for 19 of 38. On 24 further cases it got 11, as does that same guess. This tests the slabs, the energies and that rule together, and says nothing of any one energy's accuracy. The simpler comparisons of rates that are given here weren't tested themselves, and neither they nor the methods' agreement should be read as a forecast of whether or where a film grows. Each surface is one small, ideal patch, which is taken to stay as it is. A rate is that of the most reactive site that was found, however scarce, so a face with few such sites can seem as reactive as one with many. Steps, grain boundaries, dirt, later reactions, the precursor's decomposition in the gas and the growth of nuclei are left out, so a ratio of first steps' rates isn't a film's selectivity. This method's transition states missed our check against measurements: r²SCAN+rVV10 put 18 of 19, mostly of small molecules on silicon and metals, lower against the gas than experiments do, and was off by 0.38 eV on average (76% of their mean size, or 3.7 decades in a rate at 250 °C), and rev-vdW-DF2 by 0.30 eV (59%). A second check judged r²SCAN+rVV10's mean errors by pass marks that we fixed beforehand. Its measurements are mostly of small molecules, and its desorptions mostly of weakly bound ones, near 200 K. The 55 free-energy barriers to desorption from metals were 22% off, mostly too high, which passes, but is no better than guessing one value for all (rev-vdW-DF2 was 30% off, mostly too low, and misses). Without Au and Ag r²SCAN+rVV10's error is 32%, which would miss. The 31 on bare oxides and graphite were 18% off, which passes (rev-vdW-DF2 was 29% off, and misses). The 20 prefactors of desorption were 1.5 decades off, mostly too high, which only just passes, but is no better than guessing one value for all. The 16 free-energy barriers to a first reaction on metals were 26% off, mostly too low, which misses (rev-vdW-DF2 was 26% off, mostly too low, and misses). The 14 free-energy barriers to a layer's decomposition on metals were 51% off, mostly too high, which misses, and is no better than guessing one value for all (rev-vdW-DF2 was 50% off, and misses). The worst was four times too high, in a perfect layer that left its fragments no free site, and 3 more layers gave no value. The 10 chances that a precursor reacts at a collision were 4.2 decades off, too high in 8, which misses, and is no better than guessing one value for all (rev-vdW-DF2 was 4.0 decades off, too high in 8, and misses). About half of those references are our estimates from the dose that saturates a face, whereas the calculation is for its best site. The 12 chances that H₂ or CH₄ reacts at a collision with a metal were 1.6 decades off, too high in 12, which passes (rev-vdW-DF2 was 1.0 decades off, too high in 10, and passes). The 43 full layers' densities were 27% off, which misses. On metals the outcome was right for 42 of 43 molecules that react on heating, and 18 of 27 that leave whole, which misses. Another 5 of its slowest cases hadn't ended. No rate was checked for a precursor of Mo, Ru or Hf, on a native oxide, or for any precursor on a layer. The SiO₂ slab isn't in its lowest form. The values here count from the slab as it was prepared, unless they say otherwise.", "definitions": "Energies are electronic ones, in eV, with no zero-point term. A binding energy, a top and a reaction energy count from the surface and the molecule apart, and are negative where they lie lower. A reaction's top is its highest saddle, or what stands in for one, and its products may lie higher still. Its barrier is that top above the whole molecule's bound state, as it's given. No barrier was searched between that state and the gas or a path's start, so the desorption barrier is taken as the binding's size. A reaction's values are those of the site where its path was followed, and its product may lie lower at another. A table of the fastest reaction's rates takes each method's own fastest at each temperature. But on a layer each reaction's way in from the gas was followed too, and gives the top where it's the harder step. A layer's loss counts from the intact layer, with any co-reactant apart. It's that of one of the better-held molecules, so a weaker one may go sooner, and the last ones later. A method that has no value for it is given r²SCAN+rVV10's in the fates. Those and the uptakes are a freshly dosed layer's, before any co-reactant. A star marks what is bound to the surface, and ·H a molecule or ligand that has taken up a hydrogen.", "rates": {"about": "Rates are by transition-state theory, from each named method's energies on r²SCAN+rVV10's structures, with a value for each temperature. The spread is the range of the methods' logarithms. rev-vdW-DF2 and optB88-vdW are close kin, so their agreement shows little. Gases are ideal, with their translation, rigid rotation, symmetry number and spin. Calculated vibrations are r²SCAN+rVV10's harmonic ones, of the whole molecule and of the surface's light atoms that it engages. A small imaginary one counts as real, and any under 50 cm⁻¹ is raised to that. Vibrations from the clean face are r²SCAN+rVV10's harmonic ones for the same sort of state without the inhibitor, so they leave out any entropy that crowding takes. Estimated vibrations come from a rule of ours, which turns a gas's rigid motions into soft vibrations and is fitted to calculated ones, so their prefactors are only typical ones. On 919 calculated states, most of them outside that fit, it misses the free energy's thermal part by 12% on average (about 13-fold in a rate at 280 °C), and by far more with bulky ligands, so it's shifted to match a like calculated state where there is one. For a bulky precursor that is bonded or reacting on an insulator's layer, that shift instead comes from fits of ours to how tightly its structure is held, made on about 4,000 calculated states. With each face left out in turn, they miss those states' thermal part by 5% on average (about threefold in a rate at 250 °C). They're less sure in the most crowded states, and at a top that is no saddle. On a conductor's layer the same fits are used, and are less sure, since they were made on insulators. They're corrected there by half of their mean miss on the clean face, for that precursor or else for others. Every site is taken to cover 0.2 nm², to match the calculated one, to ignore its neighbours and to trap each molecule that strikes it while it's empty. Desorption follows from that by detailed balance. “At once” marks a constant over kT/h, about 10¹³ s⁻¹, where this theory fails and no spread is given. A reaction's rate is how fast an unreacted site is converted for good, if that were its only reaction. A product can fall back until its by-product leaves, or until a further step uses it up, which is assumed to take a second. Only the time that a site spends unreacted is counted, so a rate can exceed that step's. A layer's group that leaves as a molecule counts as lost only once it's in the gas. An H atom that splits off an arriving molecule on a metal is assumed not to return. The rate includes the wait for a molecule, so it can't exceed the collisions, and methods that all reach that limit may still differ on the barrier. Tunnelling, other conformers and a weakly bound molecule's free gliding are left out, so the spread isn't the whole error. These are single steps on an ideal face, and not rates of growth.", "celsius": [150, 250, 350], "pressures_Pa": {"precursor": 10, "inhibitor": 100, "co-reactant": 100}}, "surfaces": {"TiN(100)": {"is": "bare TiN(100)", "work_function_eV": {"r²SCAN+rVV10": 2.79}}, "SiO₂": {"is": "amorphous SiO₂ with 4.1 OH per nm²", "note": "This is one patch of 1.5 nm² of one glass, whose sites differ from each other and from other patches'. It has strained small rings, and hollows about 5 Å deep.", "slab's_band_edges_from_the_vacuum_eV": {"r²SCAN+rVV10": {"highest_filled": -8.15, "lowest_empty": -1.93}, "HSE06-D3(BJ)": {"highest_filled": -9.09, "lowest_empty": -1.75}}}}, "precursor_on_the_clean_surfaces": {"TiN(100)": {"whole_molecule": {"held_by": "2 bonds between its C and the face's Ti and 4 bonds between its O and the face's Ti", "shortest_distances_Å": {"its C to the face's Ti": 2.12, "its O to the face's Ti": 2.11}, "its_most_stretched_bond": "Mo–C, by 9%", "bader_charge_of_the_bound_molecule_e": -1.31, "binding_energy_eV": {"r²SCAN+rVV10": -1.66, "rev-vdW-DF2": -1.1, "optB88-vdW": -1.33, "spread": "0.56 eV (34%)"}, "vibrations": "calculated", "desorption": {"log10_prefactor_per_second_at_250_C": 19.5, "log10_rate_constant_per_second": {"r²SCAN+rVV10": [0.3, 4.0, 6.5], "rev-vdW-DF2": [7.0, 9.4, 11.0], "optB88-vdW": [4.2, 7.2]}}}, "fastest_reaction_by_r²SCAN+rVV10_at_250_C": {"equation": "Mo(CO)₆ → Mo(CO)₅* + CO* (one of its paths)", "doubts": ["Some of these results are doubtful; see the notes after them."], "sort": "scission of its Mo–CO bond", "lengths_at_its_top_Å": {"Mo–C, parting": 2.5}, "bader_charge_of_the_gas's_atoms_at_its_end_e": -1.59, "reaction_energy_eV": {"r²SCAN+rVV10": -2.49, "rev-vdW-DF2": -1.81, "optB88-vdW": -2.11, "spread": "0.68 eV (27%)"}, "vibrations": "calculated", "log10_prefactor_per_second_at_250_C": 13.7, "notes_on_the_results": {"doubts": ["Its saddle is DFT's version of a proposed path's top, and wasn't joined to the reactants and the product, so a higher one may lie on the way.", "Its reaction energy is that of a lower form of the product, to which no way was calculated."]}}, "other_reactions": [{"equation": "Mo(CO)₆ → MoC₆O₆*, with new covalent bonds", "no_result": "DFT followed it, but its top, its product or its rate was unsound, so its values are left out. As calculated it wasn't clearly faster than those that are given, though it might be."}, {"equation": "Mo(CO)₆ → Mo(CO)₅* + CO* (one of its paths)", "doubts": ["Some of these results are doubtful; see the notes after them."], "r²SCAN+rVV10": {"reaction_energy_eV": -2.49}, "notes_on_the_results": {"doubts": ["Its saddle is very loose, or another motion's.", "Its reaction energy is that of a lower form of the product, to which no way was calculated."]}}]}, "SiO₂": {"cell": "1.45 nm², 101 atoms before the gas, 1×1 k-points and 540 eV", "whole_molecule": {"held_by": "2 hydrogen bonds between its O and the face's H", "shortest_distances_Å": {"its O to the face's H": 1.9}, "bader_charge_of_the_bound_molecule_e": 0.0, "binding_energy_eV": {"r²SCAN+rVV10": -0.76, "rev-vdW-DF2": -0.64, "optB88-vdW": -0.95, "HSE06-D3(BJ)": -0.89, "ωB97M-V": -0.78, "spread": "0.31 eV (41%)"}, "vibrations": "calculated", "desorption": {"log10_prefactor_per_second_at_250_C": 17.6, "log10_rate_constant_per_second": {"r²SCAN+rVV10": [9.9, 11.4, 12.3], "rev-vdW-DF2": [11.3, 12.5, "at once"], "optB88-vdW": [7.5, 9.5, 10.8], "HSE06-D3(BJ)": [8.3, 10.1, 11.3], "ωB97M-V": [9.6, 11.1, 12.2], "spread": [3.8, 3.0, null]}}}, "fastest_reaction_by_r²SCAN+rVV10_at_250_C": {"equation": "Mo(CO)₆ → Mo(CO)₅* + CO", "sort": "loss of its CO to the gas", "lengths_at_its_top_Å": {"Mo–C, parting": 3.02, "Mo–O, forming": 2.88}, "reaction_energy_with_the_by_product_in_the_gas_eV": {"r²SCAN+rVV10": 0.25, "rev-vdW-DF2": 0.41, "optB88-vdW": 0.06, "HSE06-D3(BJ)": 0.16, "ωB97M-V": 0.05, "spread": "0.36 eV (144%)"}, "desorption_barrier_of_the_by_product_eV": {"r²SCAN+rVV10": 0.11, "rev-vdW-DF2": 0.09, "optB88-vdW": 0.14, "HSE06-D3(BJ)": 0.12, "ωB97M-V": 0.11, "spread": "0.05 eV (45%)"}, "vibrations": "calculated", "log10_prefactor_per_second_at_250_C": 13.3}}}, "inhibitor_on_the_clean_surfaces": {"TiN(100)": {"whole_molecule": {"held_by": "1 bond between its N and the face's Ti and 1 hydrogen bond between its H and the face's N", "shortest_distances_Å": {"its N to the face's Ti": 2.24, "its H to the face's N": 2.14}, "bader_charge_of_the_bound_molecule_e": -0.03, "binding_energy_eV": {"r²SCAN+rVV10": -1.15, "rev-vdW-DF2": -1.03, "optB88-vdW": -1.11, "spread": "0.12 eV (10%)"}, "vibrations": "calculated", "desorption": {"log10_prefactor_per_second_at_250_C": 16.9, "log10_rate_constant_per_second": {"r²SCAN+rVV10": [4.4, 6.8, 8.4], "rev-vdW-DF2": [5.8, 7.9, 9.4], "optB88-vdW": [4.9, 7.2, 8.7], "spread": [1.1, 1.0]}}}, "fastest_reaction_by_r²SCAN+rVV10_at_250_C": {"equation": "triazole → C₂H₂N₃* + H*, by N–H scission, with the H going to the face's N", "doubts": ["Some of these results are doubtful; see the notes after them."], "sort": "scission of its N–H bond at the face's N", "lengths_at_its_top_Å": {"N–H, parting": 1.29, "H–N, forming": 1.3}, "bader_charge_of_the_gas's_atoms_at_its_end_e": -0.37, "reaction_energy_eV": {"r²SCAN+rVV10": -1.38, "rev-vdW-DF2": -1.15, "optB88-vdW": -1.25, "spread": "0.23 eV (17%)"}, "vibrations": "calculated", "log10_prefactor_per_second_at_250_C": 12.9, "notes_on_the_results": {"doubts": ["By r²SCAN+rVV10 at 250 °C its H could return within a second, so its rate holds only if that H is carried off.", "Its reaction energy is that of a lower form of the product, to which no way was calculated."]}}, "other_reactions": [{"equation": "triazole → C₂H₂N₃* + H*, by N–H scission, on the face's metal atoms", "r²SCAN+rVV10": {"reaction_energy_eV": -1.84}}, {"equation": "triazole → C₂H₃N₃*, with its ring open", "r²SCAN+rVV10": {"reaction_energy_eV": -2.09}}]}, "SiO₂": {"cell": "1.45 nm², 101 atoms before the gas, 1×1 k-points and 540 eV", "whole_molecule": {"held_by": "2 hydrogen bonds between its N and the face's H and 1 hydrogen bond between its H and the face's O", "shortest_distances_Å": {"its N to the face's H": 1.81, "its H to the face's O": 1.92}, "bader_charge_of_the_bound_molecule_e": 0.07, "binding_energy_eV": {"r²SCAN+rVV10": -1.26, "rev-vdW-DF2": -1.18, "optB88-vdW": -1.33, "HSE06-D3(BJ)": -1.24, "ωB97M-V": -1.26, "spread": "0.15 eV (12%)"}, "vibrations": "calculated", "desorption": {"log10_prefactor_per_second_at_250_C": 17.3, "log10_rate_constant_per_second": {"r²SCAN+rVV10": [3.5, 6.2, 7.9], "rev-vdW-DF2": [4.5, 6.9, 8.6], "optB88-vdW": [2.6, 5.4], "HSE06-D3(BJ)": [3.8, 6.4, 8.1], "ωB97M-V": [3.5, 6.2, 8.0]}}}, "fastest_reaction_by_r²SCAN+rVV10_at_250_C": {"equation": "OH* + triazole → C₂H₂N₃* + H₂O", "sort": "condensation of its N–H with the face's O–H group", "lengths_at_its_top_Å": {"N–H, parting": 1.01, "Si–O, parting": 1.68, "H–O, forming": 2.32, "Si–N, forming": 2.07}, "reaction_energy_with_the_by_product_in_the_gas_eV": {"r²SCAN+rVV10": 0.5, "rev-vdW-DF2": 0.46, "optB88-vdW": 0.4, "HSE06-D3(BJ)": 0.43, "ωB97M-V": 0.46, "spread": "0.10 eV (20%)"}, "desorption_barrier_of_the_by_product_eV": {"r²SCAN+rVV10": 0.73, "optB88-vdW": 0.74, "HSE06-D3(BJ)": 0.73, "ωB97M-V": 0.67}, "vibrations": "calculated", "log10_prefactor_per_second_at_250_C": 11.4}, "other_reactions": [{"equation": "triazole → C₂H₂N₃* + H*, by N–H scission, opening one of the face's Si–O bonds", "r²SCAN+rVV10": {"reaction_energy_eV": -0.12}, "notes_on_the_results": {"doubts": ["At 250 °C its product mostly falls back."]}}]}}, "inhibitor_layers": {"TiN(100)": {"form": "a layer of C₂H₂N₃ from triazole, held by N–Ti bonds (triazole → C₂H₂N₃* + ½ H₂)", "molecules_in_the_cell": 10, "molecules_per_nm2": 5.6, "height_Å": 4.1, "bonds_to_the_face": {"N–Ti": {"for_each_molecule": 2.0, "mean_Å": 2.17}}, "share_of_the_face_hidden_from_above": 0.94, "widest_opening_from_above_Å": 1.1, "widest_opening_with_one_missing_Å": 1.8, "energy_of_adding_the_first_eV": {"r²SCAN+rVV10": -2.02, "rev-vdW-DF2": -1.78, "optB88-vdW": -1.92, "spread": "0.24 eV (12%)"}, "loss_by_H₂": {"equation": "C₂H₂N₃* + H₂ → triazole + H*", "doubts": ["Some of these results are doubtful; see the notes after them."], "note": "In r²SCAN+rVV10 its top is crossed far faster than this, and the rate is set by the escape of what leaves.", "reaction_energy_with_the_by_product_adsorbed_eV": {"r²SCAN+rVV10": 0.7, "rev-vdW-DF2": 0.77, "optB88-vdW": 0.8, "spread": "0.10 eV (14%)"}, "reaction_energy_with_the_by_product_in_the_gas_eV": {"r²SCAN+rVV10": 2.0, "rev-vdW-DF2": 1.84, "optB88-vdW": 2.01, "spread": "0.17 eV (8%)"}, "vibrations": "calculated", "log10_rate_per_molecule_per_second": {"r²SCAN+rVV10": [-15.3, -10.7, -7.5], "rev-vdW-DF2": [-13.4, -6.3], "optB88-vdW": [-15.5, -10.8, -7.7]}, "notes_on_the_results": {"doubts": ["The layer is crowded, in that its weakest molecule gains 0.5 eV less than a lone one in r²SCAN+rVV10. Any one molecule's loss can relieve that, so a fast loss may only thin the layer."]}}}, "SiO₂": {"form": "a layer of C₂H₂N₃ from triazole, held by N–Si bonds, in place of some of the face's OH (triazole + OH* → C₂H₂N₃* + H₂O)", "molecules_in_the_cell": 5, "molecules_per_nm2": 3.4, "height_Å": 2.0, "bonds_to_the_face": {"N–Si": {"for_each_molecule": 1.0, "mean_Å": 1.75}}, "hydrogen_bonds": {"the face's O–H to its N": {"for_each_molecule": 0.2, "mean_Å": 1.77}}, "share_of_the_face_hidden_from_above": 0.66, "widest_opening_from_above_Å": 3.5, "widest_opening_with_one_missing_Å": 3.4, "face's_protons_left_in_the_cell": {"O–H": 1}, "energy_of_adding_the_first_eV": {"r²SCAN+rVV10": 0.08, "rev-vdW-DF2": 0.05, "optB88-vdW": -0.01, "HSE06-D3(BJ)": 0.02, "ωB97M-V": 0.09, "spread": "0.10 eV"}, "loss_by_heat": {"equation": "C₂H₂N₃* + H* → triazole", "doubts": ["Some of these results are doubtful; see the notes after them."], "reaction_energy_with_the_by_product_in_the_gas_eV": {"r²SCAN+rVV10": 2.02, "rev-vdW-DF2": 1.86, "optB88-vdW": 2.08, "HSE06-D3(BJ)": 1.97, "ωB97M-V": 2.05, "spread": "0.22 eV (11%)"}, "vibrations": "calculated", "log10_rate_per_molecule_per_second": {"r²SCAN+rVV10": [-5.5, -1.1, 1.9], "rev-vdW-DF2": [-3.6, 0.4, 3.2], "optB88-vdW": [-6.2, -1.7], "HSE06-D3(BJ)": [-4.9, -0.6, 2.3], "ωB97M-V": [-5.9, 1.6]}, "notes_on_the_results": {"doubts": ["Another proposed path, which might be lower, came to nothing in DFT.", "The step C₂H₂N₃* + H* → triazole uses up a cell's 1 remaining acidic H, so by itself it can take at most 1 of its 5 molecules, and only thins the layer.", "The layer is crowded, in that its weakest molecule gains 0.6 eV less than a lone one in r²SCAN+rVV10. Any one molecule's loss can relieve that, so a fast loss may only thin the layer."]}}, "loss_by_H₂": {"equation": "C₂H₂N₃* + H₂ → triazole + H*", "doubts": ["Some of these results are doubtful; see the notes after them."], "reaction_energy_with_the_by_product_in_the_gas_eV": {"r²SCAN+rVV10": 0.73, "rev-vdW-DF2": 0.61, "optB88-vdW": 0.79, "HSE06-D3(BJ)": 0.6, "ωB97M-V": 0.78, "spread": "0.19 eV (26%)"}, "vibrations": "calculated", "log10_rate_per_molecule_per_second": {"r²SCAN+rVV10": [-12.2, -9.3, -7.2], "rev-vdW-DF2": [-11.7, -8.8, -6.9], "optB88-vdW": [-12.9, -9.8, -7.7], "HSE06-D3(BJ)": [-12.0, -7.1], "ωB97M-V": [-14.9, -11.4, -9.0]}, "notes_on_the_results": {"doubts": ["The layer is crowded, in that its weakest molecule gains 0.6 eV less than a lone one in r²SCAN+rVV10. Any one molecule's loss can relieve that, so a fast loss may only thin the layer."]}}, "notes_on_the_results": {"doubts": ["By r²SCAN+rVV10 this form wouldn't be taken up in 100 s at 100 Pa and then stay for a second, between 100 and 300 °C, so the layer may not form.", "At 200 °C, with the inhibitor at 100 Pa and what it gives off at 0.1 Pa, this layer's free energy is about 1.7 eV a cell above that of a layer of 1 molecule, by r²SCAN+rVV10 and a lone molecule's thermal terms. So it would fill only with more of the inhibitor, or less of that gas."]}}}, "precursor_on_a_full_layer": {"TiN(100)": {"cell": "1.78 nm², with 230 atoms in the slab and its layer, 2×2 k-points and a cutoff of 540 eV", "not_searched": ["The clean face's reaction Mo(CO)₆ → MoC₆O₆*, with new covalent bonds wasn't searched here."], "whole_molecule": {"held_by": "no bond or hydrogen bond, going by distances", "shortest_distances_Å": {"its O to an inhibitor's H": 2.44}, "height_of_its_Mo_above_the_undisturbed_layer's_highest_heavy_atom_Å": 3.5, "bader_charge_of_the_bound_molecule_e": -0.01, "binding_energy_eV": {"r²SCAN+rVV10": -0.67, "rev-vdW-DF2": -0.54, "optB88-vdW": -0.74, "spread": "0.20 eV (30%)"}, "vibrations": "estimated", "desorption": {"log10_prefactor_per_second_at_250_C": 16.4, "log10_rate_constant_per_second": {"r²SCAN+rVV10": [9.8, 11.1, 11.9], "rev-vdW-DF2": [11.3, 12.3, 12.9], "optB88-vdW": [8.9, 10.4, 11.3], "spread": [2.4, 1.9, 1.6]}}}}, "SiO₂": {"note": "These take the layer as given, though r²SCAN+rVV10 doesn't show it to stay at 150 or 250 or 350 °C.", "cell": "1.45 nm², with 126 atoms in the slab and its layer, 1×1 k-points and a cutoff of 540 eV", "whole_molecule": {"held_by": "no bond or hydrogen bond, going by distances", "shortest_distances_Å": {"its O to an inhibitor's H": 2.62}, "height_of_its_Mo_above_the_undisturbed_layer's_highest_heavy_atom_Å": 1.3, "bader_charge_of_the_bound_molecule_e": -0.02, "binding_energy_eV": {"r²SCAN+rVV10": -0.61, "rev-vdW-DF2": -0.49, "optB88-vdW": -0.75, "HSE06-D3(BJ)": -0.63, "ωB97M-V": -0.64, "spread": "0.26 eV (43%)"}, "vibrations": "estimated", "desorption": {"log10_prefactor_per_second_at_250_C": 16.4, "log10_rate_constant_per_second": {"r²SCAN+rVV10": [10.5, 11.6, 12.4], "rev-vdW-DF2": [11.9, 12.8, "at once"], "optB88-vdW": [8.9, 10.3, 11.3], "HSE06-D3(BJ)": [10.3, 11.5, 12.2], "ωB97M-V": [10.1, 11.3, 12.1], "spread": [3.0, 2.5, null]}}}, "fastest_reaction_by_r²SCAN+rVV10_at_250_C": {"equation": "[C₂H₂N₃]* + Mo(CO)₆ → [C₂H₂N₃]Mo(CO)₅* + CO, where the inhibitor's group is in square brackets", "doubts": ["Some of these results are doubtful; see the notes after them."], "sort": "an attack at a lone pair of the inhibitor's N", "lengths_at_its_top_Å": {"Mo–C, parting": 2.76, "Mo–N, forming": 2.85}, "reaction_energy_with_the_by_product_in_the_gas_eV": {"r²SCAN+rVV10": 0.21, "rev-vdW-DF2": 0.25, "optB88-vdW": 0.08, "HSE06-D3(BJ)": 0.19, "ωB97M-V": 0.06, "spread": "0.19 eV (90%)"}, "desorption_barrier_of_the_by_product_eV": {"r²SCAN+rVV10": 0.19, "rev-vdW-DF2": 0.17, "optB88-vdW": 0.25, "HSE06-D3(BJ)": 0.21, "ωB97M-V": 0.19, "spread": "0.08 eV (42%)"}, "vibrations": "calculated and estimated", "log10_prefactor_per_second_at_250_C": 13.0, "notes_on_the_results": {"doubts": ["Its saddle wasn't followed down to the reactants and the products."]}}, "other_reactions": [{"equation": "Mo(CO)₆ → Mo(CO)₅* + CO", "r²SCAN+rVV10": {"reaction_energy_with_the_by_product_in_the_gas_eV": 1.13}}]}}, "precursor_on_a_layer_with_one_molecule_missing": {"TiN(100)": {"cell": "1.78 nm², with 223 atoms in the slab and its layer, 2×2 k-points and a cutoff of 540 eV", "not_searched": ["The clean face's reaction Mo(CO)₆ → MoC₆O₆*, with new covalent bonds wasn't searched here."], "whole_molecule": {"held_by": "no bond or hydrogen bond, going by distances", "shortest_distances_Å": {"its O to the face's Ti": 2.77}, "height_of_its_Mo_above_the_undisturbed_layer's_highest_heavy_atom_Å": 1.6, "bader_charge_of_the_bound_molecule_e": -0.02, "binding_energy_eV": {"r²SCAN+rVV10": -0.95, "rev-vdW-DF2": -0.66, "optB88-vdW": -0.98, "spread": "0.32 eV (34%)"}, "vibrations": "estimated", "desorption": {"log10_prefactor_per_second_at_250_C": 16.4, "log10_rate_constant_per_second": {"r²SCAN+rVV10": [6.4, 8.4, 9.6], "rev-vdW-DF2": [9.8, 11.1, 12.0], "optB88-vdW": [8.1, 9.4]}}}}, "SiO₂": {"note": "These take the layer as given, though r²SCAN+rVV10 doesn't show it to stay at 150 or 250 or 350 °C.", "cell": "1.45 nm², with 121 atoms in the slab and its layer, 1×1 k-points and a cutoff of 540 eV", "whole_molecule": {"held_by": "no bond or hydrogen bond, going by distances", "shortest_distances_Å": {"its O to an inhibitor's H": 2.48}, "height_of_its_Mo_above_the_undisturbed_layer's_highest_heavy_atom_Å": 0.4, "bader_charge_of_the_bound_molecule_e": -0.02, "binding_energy_eV": {"r²SCAN+rVV10": -0.69, "rev-vdW-DF2": -0.56, "optB88-vdW": -0.86, "HSE06-D3(BJ)": -0.73, "ωB97M-V": -0.75, "spread": "0.30 eV (43%)"}, "vibrations": "estimated", "desorption": {"log10_prefactor_per_second_at_250_C": 16.4, "log10_rate_constant_per_second": {"r²SCAN+rVV10": [9.5, 10.9, 11.7], "rev-vdW-DF2": [11.1, 12.1, 12.8], "optB88-vdW": [7.5, 9.3, 10.4], "HSE06-D3(BJ)": [9.0, 10.5, 11.4], "ωB97M-V": [8.8, 10.3, 11.3], "spread": [3.6, 2.8, 2.4]}}}, "other_reactions": [{"equation": "Mo(CO)₆ → Mo(CO)₅* + CO", "r²SCAN+rVV10": {"reaction_energy_with_the_by_product_in_the_gas_eV": 0.99}}]}}, "comparison": {"about": "These are calculated steps on ideal slabs, and no forecast of whether or where a film grows, even where the methods agree. A rule that we built on such steps called 22 of 50 published cases of selective deposition rightly (44%), where always saying “no selectivity” gets 25. What follows comes from the same states as the rates above. The precursor's uptake is how often an empty site gains it for at least a second. Where the bound molecule stays that long, every collision is assumed to count, less any that a calculated saddle before that state turns back. Otherwise it's the collisions times the chance of its likeliest reaction that leaves its central atom there. It has a range where a product can fall back or carry that atom off, or where the whole molecule, if it ignored its neighbours, would fill most sites but leaves within a second, as the further step that uses that state up takes a second or no time. Where r²SCAN+rVV10 has a by-product leave within that second, its calculated exit is the further step, and gives no range. By our own criterion the inhibitor stays where a lone molecule takes the layer's form within 100 s at 100 Pa, and then can't return to the gas within a second. A form that loses an H to a metal, or an acidic one to a bare metallic nitride's N or a metal's adsorbed O (whose hop to the metal is assumed), stays instead unless it's over 0.2 eV uphill in free energy, with that H adsorbed or gone as H₂ at 0.1 Pa, and always where we lack the H's energy. The layer is then taken to be complete, unless heat removes one of its molecules, or takes one over the top of a scission on a metal (other than a β hydrogen's), within a second, which may only thin it, and the precursor then has no rate. Nor has it where a form that wouldn't last crosses such a top, or loses one of two fragments other than H, sooner than it returns to the gas. Otherwise, where no form stays the surface is taken to be clean, though a few molecules may still break there, and where only another form does, whose layer wasn't calculated, the precursor has no rate. A layer is full by our own cut-off on what a further molecule gains, and a missing molecule's site is as it was before the inhibitor came. Further bonds, cross-links and reactions of a molecule's leftover ligands are left out, and only a few sorts of loss were searched. A form that has given off a by-product is assumed not to return, though on a hydroxylated oxide it might, by taking a neighbouring OH's proton.", "the_inhibitor's_fate": {"TiN(100)": {"note": "These leave out its decomposition, which has no calculated rate.", "r²SCAN+rVV10": ["stays unless it decomposes", "stays unless it decomposes", "stays unless it decomposes"], "rev-vdW-DF2": ["stays unless it decomposes", "stays unless it decomposes", "stays unless it decomposes"], "optB88-vdW": ["stays unless it decomposes", "stays unless it decomposes", "stays unless it decomposes"]}, "SiO₂": {"r²SCAN+rVV10": ["reacts too slowly to stay", "reacts too slowly to stay", "reacts too slowly to stay"], "rev-vdW-DF2": ["reacts too slowly to stay", "reacts too slowly to stay", "reacts too slowly to stay"], "optB88-vdW": ["reacts too slowly to stay", "reacts too slowly to stay", "is thinned by heat"], "HSE06-D3(BJ)": ["reacts too slowly to stay", "reacts too slowly to stay", "reacts too slowly to stay"], "ωB97M-V": ["reacts too slowly to stay", "reacts too slowly to stay", "reacts too slowly to stay"]}}, "log10_of_the_precursor's_uptake_on_TiN(100)_over_that_on_SiO₂": {"without the inhibitor": {"r²SCAN+rVV10": [9.9, 8.8, 7.8], "rev-vdW-DF2": [11.5, "7.5 to 9.5", "3.9 to 7.8"], "optB88-vdW": [7.1, 6.4, "3.2 to 6.1"], "spread": [4.4, 3.1, 4.6]}}, "at_250_C": {"the inhibitor": "By r²SCAN+rVV10, on TiN(100) the inhibitor stays unless it decomposes, and on SiO₂ it reacts too slowly to stay. On TiN(100) the layer's form lasts only if the H that it loses is carried off. On TiN(100) no rate is given for the layer's loss by heat. On SiO₂ the inhibitor would react in about 10^2.8 s, so a longer dose or a slightly lower barrier would leave some of it.", "without the inhibitor": "By r²SCAN+rVV10, on TiN(100) the precursor is taken up by reacting (Mo(CO)₆ → Mo(CO)₅* + CO* (one of its paths)), at about 10^4 s⁻¹. On TiN(100) part of that reaction's way has no calculated top, so the rate may be too high. On SiO₂ the precursor is taken up by reacting (Mo(CO)₆ → Mo(CO)₅* + CO), at about 10^-5 s⁻¹. Its calculated uptake is at least tenfold faster on TiN(100) by all 3 methods."}}, "run_times": {"about": "Measured hours of all the calculations that this pair draws on, most of which other records share. A card is a GPU.", "programs": ["dft", "dft", "PET-MAD-S 1.6.0", "dft-python", "simple-dftd3 1.7"], "r²SCAN+rVV10": {"core_hours": 2289.78}, "rev-vdW-DF2": {"core_hours": 192.75}, "optB88-vdW": {"core_hours": 214.26}, "HSE06-D3(BJ)": {"core_hours": 61.06, "card_hours": 0.09}, "ωB97M-V": {"core_hours": 177.53, "card_hours": 0.18}, "searches, and other runs": {"core_hours": 733.31, "card_hours": 0.32}}}